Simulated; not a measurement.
{"formula": "Zr2PdGe2", "space_group": "C2/m", "property": "orbital make-up of the electronic states", "method": {"name": "r²SCAN, with Löwdin's projections of the states", "program": "our DFT code", "known_error": "In our tests on 61 crystals, our DFT code and VASP agreed within 0.05 eV on a centre and 1 point on a share nine times in ten, but another choice of orbitals often changes a share by 10 to 60% of itself, and typically moves a centre by 0.1 eV, or by 0.3 for an early metal's d and 0.7 for a metal's p."}, "notes": ["Our DFT code projects the states on free atoms' orbitals, made orthogonal by Löwdin's method, and our own script averages over energy, so counts and shares are approximate.", "A shell's centre is the mean energy of the middle 80% of its filled states, over all its element's atoms, and its marks are the means around their 10% and 90% points. Its count includes its share of the bonds, so a formally empty shell has one too.", "Energies are from the Fermi level, and states are counted down to −12 eV, or −17 for Zr 4d, Ge 4s and Ge 4p. A shell may have gaps between its marks, so its centre is a mean and needn't be a level. Weight in a distant band can pull a mark far out, and the centre too.", "Densities of states are of both spins, and are converged to about 5%, except beside narrow peaks and in dips. Those at the Fermi level are averaged over about 0.1 eV, so beside a steep edge they take in its tail.", "The rest of the states lies in shells that aren't named, such as most elements' outer s, or in no orbital, as between the atoms. Most metals' empty p shells aren't projected on, so their neighbours' counts and shares take in part of that weight."], "structure": {"cell": {"a": 10.39, "b": 4.029, "c": 9.698, "beta": 117.69}, "sites": [["Zr", "4i", 0.0077, 0, 0.1813], ["Zr", "4i", 0.1896, 0, 0.6015], ["Pd", "4i", 0.2856, 0, 0.1437], ["Ge", "4i", 0.3655, 0, 0.9292], ["Ge", "4i", 0.4696, 0, 0.6131]], "relaxed_in": "r²SCAN", "starting_structure": "a calculated one from the Alexandria database"}, "values": {"filled_shells": {"Zr 4d": {"electrons_per_atom": 3.1, "centre_eV": -2.21, "lower_mark_eV": -6.3, "upper_mark_eV": -0.4}, "Pd 4d": {"electrons_per_atom": 9.2, "centre_eV": -4.05, "lower_mark_eV": -5.5, "upper_mark_eV": -2.1}, "Ge 4s": {"electrons_per_atom": 1.3, "centre_eV": -9.5, "lower_mark_eV": -11.2, "upper_mark_eV": -5.1}, "Ge 4p": {"electrons_per_atom": 3.0, "centre_eV": -3.57, "lower_mark_eV": -6.5, "upper_mark_eV": -1.3}}, "states_at_the_fermi_level_per_eV_per_atom": 0.48, "mean_states_per_eV_per_atom_in_ranges_from_the_fermi_level": {"−1.5 to 0 eV": 0.54, "−0.3 to 0 eV": 0.4, "0 to 0.3 eV": 0.49, "0 to 1.5 eV": 0.45}, "shares_at_the_fermi_level_percent": {"Zr 4d": 73, "Ge 4p": 12, "Pd 4d": 9, "Ge 4s": 1, "the rest": 5}, "states_at_the_fermi_level_per_eV_per_atom_of_its_element": {"Zr 4d": 0.88, "Pd 4d": 0.22, "Ge 4s": 0.008, "Ge 4p": 0.15}}, "ground_state": {"method": "r²SCAN", "program": "our DFT code", "energy_above_hull_meV_per_atom": 59, "magnetic_order": "none"}, "notes_on_the_results": {"notes": ["Within 1.5 eV of the Fermi level the density of states, per eV and atom and averaged over about 0.1 eV, is highest (0.78) at −0.85 eV. Within 1.5 eV of the Fermi level it is lowest (0.25) at +0.85 eV."]}, "run_times": {"this_property": ["Our DFT code, r²SCAN single point with density of states (10 atoms, 10×10×10 k-mesh, 18×18×18 k-mesh for the density of states): 2.4 min on 16 vCPUs (AMD EPYC)."]}}